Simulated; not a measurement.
{"formula": "Cu2ZnSiS4", "space_group": "Pc", "property": "barrier to an ion's migration", "of": {"ion": "Cu", "charge": 1, "mechanism": "vacancy", "path": "the easiest"}, "method": {"name": "r²SCAN in a supercell, on paths from nudged elastic bands in the learned potential PET-MAD", "program": "The DFT code, with UPET 0.3.1 and ASE 3.30 for the paths", "known_error": ""}, "notes": ["The barrier is the least energy, above the lowest form of one isolated vacancy, at which the hops that were found join into an endless path. The energy to make the vacancy, its binding to other defects, and zero-point motion are left out.", "The supercell has 64 atoms and repeats every 11.5 Å, with the crystal's lattice held. The vacancy is made by removing Cu⁺, against a uniform background charge, so no polaron goes with it.", "The potential's own figures, the neighbours at the saddle and the size corrections come from structures that the learned potential PET-MAD relaxed and DFT didn't. The potential was trained on r²SCAN, and has no notion of charge.", "Each energy has its own size correction, for the strain between the defect and its periodic copies, which the potential finds in a cell of 256 atoms.", "An element's sites are numbered in the order in which the structure lists them.", "The search follows a limited number of forms and hops, and can miss a lower path.", "Fixed settings of the search for hops, unless a run says otherwise: BFGS relaxes the defect's forms to 0.015 eV/Å or for 150 steps, whichever comes first. Each hop is first relaxed halfway along, in up to 5 of the roomiest ways past the atoms in between. Only hops that may bear on a barrier, and a few more, get a band, by one of those ways. Another way gets one only if its middle lies below that band's top, so a lower way can be missed. A band starts with 5 to 9 images between its ends, and has springs of 1 eV/Å² and the improved tangent. FIRE moves it to 0.3 eV/Å or for 25 steps, and then, with its top image climbing and looser limits for the others, to 0.04 eV/Å or for 80 steps. A band that passes a resting place is split there. A top image that hasn't settled is then moved on its own, by BFGS. A hop is given up if its ends relax to other places, if over 0.12 eV/Å is left on its top image, or if an atom jumps over 2.2 Å between images. In a larger cell BFGS relaxes each form and saddle to 0.01 eV/Å or for 110 steps, with a saddle kept from moving along its unstable mode, or along its band if none is found. It counts as lost there if its fastest atom's distance to one of its 4 nearest neighbours changes by over 0.3 Å. Any band still running 120 minutes into the search is stopped, and so is any relaxation at 180 minutes.", "Fixed settings of the denser bands in PET-MAD: up to 12 hops that still have no saddle, and may decide the easiest path or the barrier that was asked for, get such bands from two starts, and keep the lower. Those have 7 to 35 images between their ends, whatever number the run has set, and springs of 5 eV/Å². FIRE moves them whole for up to 250 steps, and only then do their top images climb, by BFGS. They are given up 220 minutes into the search, and in this potential the search's other two limits on time are 180 minutes longer than usual.", "Fixed settings of DFT's correction of a hop: it takes up to 10 quasi-Newton steps, which start from the potential's force constants and move no atom over 0.2 Å. They end once the next is predicted to change the energy by under 0.02 eV, or 0.06 after the last that is allowed, and that change is added. A saddle whose first forces reach 0.15 eV/Å (rms) is also tested by a step off it, if any step is left.", "The remaining notes are on the crystal's structure and ground state.", "r²SCAN puts Cu's and Ag's filled d levels too high, so such a compound's gap is typically 0.6 to 1.1 eV too narrow, and can close."], "values": {"barrier_eV": 0.8, "path_crosses_the_crystal": "along c", "hops_calculated_in_DFT": [{"between": "Cu1 and Cu2", "length_Å": 3.59, "direction": "along ⟨121⟩", "saddle_above_the_lowest_form_eV": 0.73}, {"between": "Cu1 and Cu2", "length_Å": 3.71, "saddle_above_the_lowest_form_eV": 0.8}, {"between": "Cu1 and Cu2", "length_Å": 3.76, "saddle_above_the_lowest_form_eV": 0.83}], "energy_above_the_lowest_form_eV": {"Cu2": 0.0, "Cu1": 0.0}, "neighbours_of_the_moving_ion": {"at_the_limiting_saddle": "2 S at 2.13 to 2.18 Å, 1 more S at 2.52 Å and 1 Si at 2.70 Å", "nearest_other_atom_there": "S at 3.20 Å", "nearest_S_there_had_they_not_moved": "1.90 to 2.03 Å", "nearest_S_when_it_is_on_its_lattice_site": "4 at 2.29 Å"}, "size_correction_in_the_barrier_eV": -0.02, "by_the_learned_potential_alone": {"barrier_eV": 0.72, "energies_along_the_limiting_hop_without_size_correction_eV": [0.0, 0.18, 0.54, 0.74, 0.69, 0.58, 0.39, 0.18, 0.01], "limiting_hop_bows_by_Å": 0.7}}, "structure": {"cell": {"a": 6.112, "b": 6.368, "c": 9.575, "beta": 129.64}, "sites": [["Cu", "2a", 0, 0.1542, 0], ["Cu", "2a", 0.2458, 0.329, 0.7508], ["Zn", "2a", 0.747, 0.3254, 0.2467], ["Si", "2a", 0.5033, 0.1732, 0.499], ["S", "2a", 0.1566, 0.175, 0.5034], ["S", "2a", 0.3762, 0.3297, 0.2586], ["S", "2a", 0.6209, 0.1424, 0.9947], ["S", "2a", 0.8625, 0.3263, 0.7397]], "relaxed_in": "r²SCAN", "starting_structure": "a calculated one from the Materials Project"}, "ground_state": {"method": "r²SCAN", "program": "dft", "energy_above_hull_meV_per_atom": 0, "magnetic_order": "none"}, "notes_on_the_results": {"notes": ["As the potential relaxes it, without DFT, the vacancy is lowest at Cu1. It is 0.01 eV higher at Cu2.", "For the lowest vacancy, the limiting saddle, the other form and the other saddles, DFT's energy is that of a structure which the potential relaxed and DFT didn't, since DFT's forces on it were already small.", "On the potential's vacancy and saddle, r²SCAN found forces of 0.04 eV/Å (rms), for which the change from relaxing, under 0.02 eV, was only estimated.", "Of 8 candidate hops, the potential has a finished band for each. With no correction for the cell's size, it has the limiting hop's top at 0.74 eV. The lowest hops that this calculation left to the potential are one from Cu1 to Cu2, of 3.78 Å along ⟨121⟩, with its top at 1.02 eV; one from Cu1 to Cu1, of 5.17 Å in the bc plane, at 1.13 eV; one from Cu1 to Cu1, of 5.18 Å, at 1.34 eV.", "By the potential alone, on structures that it relaxed and with its size corrections, joining hops into one network in the ac plane takes 0.03 eV more than its own easiest path.", "Joining hops into one network in all three directions takes 1.04 eV, by a calculation that rests partly on structures which only the potential relaxed.", "In the supercell the potential has 0.74 eV for the saddle that limits its own easiest path, and on the same structures, with no atom moved, a second potential, PET-OMat, has 0.78 eV."]}, "run_times": {"this_property": ["The learned potential PET-MAD, relaxations and nudged elastic bands for a vacancy's hops, then single points of the smaller cell in PET-OMat (63 atoms, at least 8 paths, minima and saddles relaxed again with 255 atoms): 2.2 min on 16 vCPUs (AMD EPYC).", "The learned potential PET-MAD, finite-difference Hessian to precondition DFT's steps, 5 runs (63 atoms): 38 to 56 s each on 4 vCPUs (AMD EPYC), summing to 4.1 min.", "r²SCAN single point, 5 runs (63 atoms, 1 k-point, charged cell): 27 to 35 s each on 4 vCPUs (Intel Xeon), summing to 2.5 min.", "Together these used 62 vCPU-minutes."]}}